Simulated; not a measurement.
{"formula": "FeAl3Si2", "space_group": "Pbcn", "property": "dilute substitutional solute", "of": {"solute": "Nb"}, "method": {"name": "r²SCAN supercell, relaxed in a fixed cell and corrected for its strain", "program": "dft", "known_error": "In pure non-magnetic metals, plain r²SCAN missed 22 measured heats of solution by 0.13 eV on average and up to 0.5, 32 changes of volume by 0.6 Å³ and up to 3.8, with transition metals' the worst, and 18 bindings with a vacancy by 0.07 eV and up to 0.2, and all three heats at saturation were 0.3 to 0.7 eV too high; no compound was checked."}, "notes": ["One atom of Nb took the place of one of Al or Si or Fe in a supercell of 96 atoms that repeats every 12.0 Å, and the atoms were relaxed in the fixed cell. Each of four unlike sites was calculated.", "An element's sites are numbered in the order in which the structure lists them.", "The remaining notes are on the crystal's structure and ground state.", "r²SCAN puts the magnetic metals Cr, Fe and Co too low in energy beside many of their compounds, so one that has been made can seem unstable, most of all where that element is among its competing phases."], "values": {"replaces": "Al", "site": ["Al", "8d", 0.1397, 0.3675, 0.1366], "heat_of_solution_from_its_element_eV": 0.17, "chemical_potential_of_the_replaced_atom_for_that_heat_from_its_element_eV": -0.04, "heat_of_solution_at_saturation_eV": 1.96, "change_of_volume_Å3_per_solute_atom": 1.1}, "structure": {"cell": {"a": 6.022, "b": 6.025, "c": 9.408}, "sites": [["Fe", "4c", 0, 0.0118, 0.25], ["Al", "4a", 0, 0, 0], ["Al", "8d", 0.1397, 0.3675, 0.1366], ["Si", "8d", 0.1636, 0.3275, 0.8451]], "relaxed_in": "r²SCAN", "starting_structure": "a calculated one from the Materials Project"}, "ground_state": {"method": "r²SCAN", "program": "dft", "energy_above_hull_meV_per_atom": 16, "magnetic_order": "none"}, "notes_on_the_results": {"notes": ["Its heat of solution on Al2 is 0.17 eV, counted from bcc Nb (space group Im-3m). That is for the growth of the host that favours the solute most, with a chemical potential, counted from the element at 0 K, of −0.04 eV for Al, in equilibrium with elemental Si, solid Fe₃Al₉Si (structure by analogy) and solid FeSi₂ from the Materials Project. The heat would be 0.55 eV on Al1, 1.02 eV on Si and 1.24 eV on Fe, in the growth that favours each. So those differences needn't be site preferences. The Nb prefers the site of Al2 to that of Si by 0.85 eV where the host is grown poorest in Al, and the site of Al2 to that of Si by 0.80 eV where it is poorest in Si or Fe. At saturation the heat on Al2 is 1.96 eV, with chemical potentials, counted from the elements at 0 K, of −1.79 eV for Nb and −0.04 eV for Al, in equilibrium with elemental Si, solid Fe₃Al₉Si (structure by analogy), solid NbAl₃ from the Materials Project and solid FeSi₂ from the Materials Project. That heat depends on how stable solid Fe₃Al₉Si really is, for which only a predicted structure was used. The higher the heat at saturation, the less dissolves.", "With the Nb on Al2, relaxing moves the nearest atoms: 2 Fe by under 0.01 Å on average; 4 Si by between 0.04 Å inwards and 0.16 Å outwards; 3 Al by 0.04 Å outwards on average. The Nb ends 0.22 Å off the site, and as nearest neighbours has 2 Fe at 2.56 to 2.76 Å, 5 Si at 2.56 to 2.93 Å and 3 Al at 2.73 to 2.76 Å. By the cell's stress and the host's bulk modulus, each atom of Nb would swell the crystal by 1.1 Å³, or 8% of a mean atom's volume. The Nb has next to no moment.", "On Al1 the Nb would change the volume by +5.2 Å³, and has 2 Fe at 2.42 Å, 4 Si at 2.65 to 2.71 Å and 4 Al at 2.68 to 2.73 Å. On Si it would change the volume by +7.6 Å³, and has 2 Fe at 2.42 to 2.46 Å, 1 Si at 2.69 Å and 6 Al at 2.72 to 2.81 Å. On Fe it would change the volume by +19.2 Å³, and has 6 Al at 2.46 to 2.66 Å and 4 Si at 2.52 to 2.57 Å.", "No site between the atoms was calculated. Each cell was relaxed again after the Nb had been pushed 0.3 Å off its place, so that no symmetry could hold it. That gained no more than 0.02 eV. A lower form may still have been missed. Zero-point motion and the entropy of vibrations are left out."]}, "run_times": {"this_property": ["Choice of a supercell: 2 s on 16 vCPUs (AMD EPYC).", "r²SCAN single point (24 atoms, 500 k-points): 16 s on 16 vCPUs (AMD EPYC).", "r²SCAN single point, 10 runs: from 13 s (24 atoms, 500 k-points) to 6.1 min (96 atoms, 5×5×5 k-mesh) on 16 vCPUs, summing to 23 min.", "r²SCAN relaxation in a fixed cell, 12 runs (96 atoms, 16 k-points): from 34 s (5 steps) to 79 s (7 steps) on 16 vCPUs (AMD EPYC), summing to 12 min.", "Together these used 9.4 vCPU-hours.", "Its runs, timed or not, include those on the perfect crystal, but not any shared ones behind its elements' energies and its competing phases."]}}